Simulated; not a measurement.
{"film": "amorphous SrTiO₃", "guest": "Mn", "method": "Plane-wave PAW DFT in our DFT code, at Γ, in fixed periodic cells with one added atom of the guest. Many starts were proposed by a learned potential, and r²SCAN found every structure here, with a cutoff of 330 eV, coarse grids and a held total spin. Energies are single points at those structures, with a free spin and the program's search for lower electronic states, in r²SCAN, r²SCAN+rVV10 and PBEsol at 570 eV, and in HSE06 and DD-PBE0 at 510 eV. (The cutoffs are smooth, and the program's warnings quote their upper ends, 10% higher.) Another method may prefer another site, spin or path than r²SCAN's. DD-PBE0 is PBE0 with 1/ε∞ of exact exchange, here 0.26. A full shell with a wide gap was tested for a magnetic state only in r²SCAN. There is no spin–orbit coupling, and no thermal or zero-point term. A cell's highest filled and lowest empty Kohn–Sham levels are given where they lie at the guest, shifted for its images, which can put them outside the gap.", "cells": "The film is modelled by 6 periodic cells, with no surface, which were chosen from 8 for a low energy and a wide gap. First the learned potential PET-MAD-S 1.6 quenched them from the melt at a median rate of about 60 K/ps, with springs to keep hot anions from pairing. r²SCAN, in an earlier build of our DFT code, then aged each by keeping whichever of over 100 local disturbances lowered it, and r²SCAN+rVV10 relaxed it to zero stress. This record uses 2 of them.", "check_against_measurements": "We found no measured energy of solution or charge level to check these against. Ten ions' bonds in silica, two silicate glasses and As₂Se₃ were a mean of 3.7% from those in X-ray absorption, and mostly too long, which missed our mark of 3%. The measured ions have compensating charges nearby, which these lack, and six are in a glass of another composition.", "known_errors": "Cells scatter by a median 0.14 eV, and in 10 trials another seed's first search moved the stablest energy by a mean of 0.15 eV (each about 6% of a typical one), and at worst by 0.65 eV. In cells four times as large, 9 energies at charge +1 moved by a mean of 0.02 eV (about 1%), 16 at +2 by 0.10 eV (2%), and 10 at higher charges by 0.25 eV (5%), and at worst by 0.53 eV. About a tenth of charged sites have a potential that is centred away from the guest, and can be further off. VASP's r²SCAN, at the same structures, differed from 21 energies of solution by a mean of 0.04 eV (1.5%). A search twice as hard found a site over 0.1 eV lower for 16 of 81 charges, and ended that much higher for 3. Real films have rarer and deeper sites, and other defects, than a few small cells do, and their density may differ.", "film_alone": {"atoms_in_a_cell": {"O": 63, "Sr": 21, "Ti": 21}, "density_g_per_cm3": 4.22, "r²SCAN_permittivity_at_Γ_as_a_median_of_three_cells": {"static": 15.32, "optical": 3.8}, "gap_at_Γ_eV": {"r²SCAN": 3.57, "r²SCAN+rVV10": 3.56, "PBEsol": 3.17, "HSE06": 4.8, "DD-PBE0": 5.67}}, "definitions": "An energy of solution is that of moving one atom from its own crystal (Mn started in its antiferromagnetic tetragonal (γ) form, which in r²SCAN and r²SCAN+rVV10 slides to bcc, relaxed in each semilocal method on a dense mesh), or from the vacuum, to the lowest site found in a cell. Any electrons go to or from the middle of that method's gap. A real contact sets another Fermi level, and each eV higher adds the charge × 1 eV, so a negative energy needn't mean that the metal dissolves. A charge is the whole cell's, and needn't be the guest's oxidation state. Its images are corrected by Kumagai and Oba's scheme. Charges from 0 to +4 were tried. A learned potential relaxed over 100 starts in a cell, in its voids and its bonds, and at each charge r²SCAN relaxed the lowest few and some others. In cell 1 r²SCAN also started from low sites found there for Ru, Mo and Co. In cell 2 r²SCAN also started from low sites found there for Rh, Ir and W. The guest replaces no atom, so a slow reaction with the film could end lower. A charge has values only if r²SCAN leaves no loose electron, hole or spin in the film in at least half of the cells, though the film's own bonds may take up or give a pair of electrons. A level under 0 or over the gap lies in a band. Two of the film's atoms count as bonded up to 0.33 Å over their covalent radii's sum, unless both are Si, Ge, B or P and they share two or more N, O or C neighbours. A bond is listed as broken or made only if their distance also changes by over 0.5 Å, and a metal's contacts with metals, Si or Ge aren't listed.", "stablest_charge_at_mid-gap": {"r²SCAN": "+3", "r²SCAN+rVV10": "+3", "PBEsol": "+3", "HSE06": "+2", "DD-PBE0": "+2"}, "its_mean_energy_of_solution_eV": {"from_its_crystal": {"r²SCAN": -1.65, "r²SCAN+rVV10": -1.74, "PBEsol": -0.67}, "from_the_free_atom": {"r²SCAN": -4.87, "r²SCAN+rVV10": -5.19, "PBEsol": -5.23, "HSE06": -4.38, "DD-PBE0": -4.43}}, "references'_moments_μB": {"the_free_atom": 5.0, "an_atom_of_its_crystal": {"r²SCAN": 3.7, "r²SCAN+rVV10": 3.7, "PBEsol": 0.9}}, "mean_charge_levels_over_the_valence_edge_eV": {"r²SCAN": {"+4/+3": 1.35, "+3/+2": 1.95}, "r²SCAN+rVV10": {"+4/+3": 1.37, "+3/+2": 1.95}, "PBEsol": {"+4/+3": 1.39, "+3/+2": 1.87}, "HSE06": {"+4/+3": 1.45, "+3/+2": 2.36}, "DD-PBE0": {"+4/+3": 1.86, "+3/+2": 2.78}}, "methods_agree_on": {"the_stablest_charge": false, "the_sign_from_its_crystal": true, "the_sign_from_the_free_atom": true}, "by_charge": {"+2": {"mean_from_its_crystal_eV": {"r²SCAN": -1.48, "r²SCAN+rVV10": -1.57, "PBEsol": -0.4}, "mean_from_the_free_atom_eV": {"r²SCAN": -4.7, "r²SCAN+rVV10": -5.02, "PBEsol": -4.95, "HSE06": -4.38, "DD-PBE0": -4.43}, "r²SCAN_lowest_sites": {"cell 1": {"from_its_crystal_eV": -1.5, "charge_correction_in_that_eV": 0.43, "film's_bonds_changed": {"broken": {"Sr–O": 1}, "made": {"Sr–O": 1}}, "neighbours_Å": "O 1.95, O 1.97, O 2.06, O 2.07", "guest's_Bader_charge_e": 1.39, "cell's_moment_μB": 5.0, "guest's_Hirshfeld_moment_μB": 4.31, "highest_filled_level": {"over_the_film's_valence_edge_eV": 1.07, "share_on_the_guest": 0.59}, "atoms_within_3.6_Å_of_the_guest_xyz": "O 1.16 -0.94 1.25; O 0.46 1.51 -1.18; O -1.17 0.45 1.64; O -0.62 -1.42 -1.38; Ti 0.15 -0.55 2.78; Sr -1.92 2.26 0.25; Ti -2.09 -0.57 -2.13; Sr 1.06 -0.46 -2.98; O -3.05 0.45 -1.00; Sr 1.55 -2.92 -0.19; Ti 2.08 2.51 -0.71; O 1.71 2.79 0.99"}, "cell 2": {"from_its_crystal_eV": -1.45, "charge_correction_in_that_eV": 0.4, "film's_bonds_changed": "none", "neighbours_Å": "O 2.01, O 2.06, O 2.08, O 2.11, O 2.20", "guest's_Bader_charge_e": 1.46, "cell's_moment_μB": 5.0, "guest's_Hirshfeld_moment_μB": 4.35, "highest_filled_level": {"over_the_film's_valence_edge_eV": 1.38, "share_on_the_guest": 0.58}, "atoms_within_3.6_Å_of_the_guest_xyz": "O 0.45 -1.51 -1.24; O -1.36 -1.14 1.05; O 1.46 -0.57 1.36; O 0.57 1.14 -1.67; O -0.63 1.27 1.69; Ti 0.05 -0.86 2.61; Ti 1.06 -0.46 -2.63; Ti -2.38 0.42 1.74; Sr -0.51 3.17 0.11; O -2.96 1.26 0.14; Sr 3.53 -0.22 -0.13"}}}, "+3": {"mean_from_its_crystal_eV": {"r²SCAN": -1.65, "r²SCAN+rVV10": -1.74, "PBEsol": -0.67}, "mean_from_the_free_atom_eV": {"r²SCAN": -4.87, "r²SCAN+rVV10": -5.19, "PBEsol": -5.23, "HSE06": -4.34, "DD-PBE0": -4.38}, "r²SCAN_lowest_sites": {"cell 1": {"from_its_crystal_eV": -1.91, "charge_correction_in_that_eV": 0.78, "film's_bonds_changed": {"broken": {"Sr–O": 13}, "made": {"Sr–O": 8}}, "neighbours_Å": "O 1.88, O 1.88, O 1.89, O 1.93", "guest's_Bader_charge_e": 1.73, "cell's_moment_μB": 4.0, "guest's_Hirshfeld_moment_μB": 3.65, "lowest_empty_level": {"over_the_film's_valence_edge_eV": 2.4, "share_on_the_guest": 0.77}, "atoms_within_3.6_Å_of_the_guest_xyz": "O 1.71 -0.70 0.36; O 0.00 -0.86 -1.68; O -1.61 0.70 -0.72; O -0.08 0.78 1.76; Ti -1.52 0.22 -2.59; Ti 1.92 -2.50 -0.30; Ti -0.82 -0.38 3.04; O -1.70 -1.65 2.15; O 0.36 -3.18 0.27; Sr -1.74 -2.73 -1.00; Ti 1.50 -0.40 -3.07"}, "cell 2": {"from_its_crystal_eV": -1.38, "charge_correction_in_that_eV": 0.87, "film's_bonds_changed": {"made": {"Sr–O": 1}}, "neighbours_Å": "O 1.87, O 1.88, O 1.95, O 1.99, O 2.10", "guest's_Bader_charge_e": 1.73, "cell's_moment_μB": 4.0, "guest's_Hirshfeld_moment_μB": 3.53, "highest_filled_level": {"over_the_film's_valence_edge_eV": 0.04, "share_on_the_guest": 0.48}, "lowest_empty_level": {"over_the_film's_valence_edge_eV": 2.1, "share_on_the_guest": 0.51}, "atoms_within_3.6_Å_of_the_guest_xyz": "O 0.45 -1.38 -1.18; O -1.21 -1.09 0.93; O -0.50 1.23 1.42; O 0.63 1.16 -1.49; O 1.52 -0.53 1.33; Ti 0.13 -0.80 2.60; Ti 1.09 -0.36 -2.61; Ti -2.38 0.44 1.65; O -2.94 1.30 0.08; Sr -0.41 3.25 0.02; Sr 3.58 -0.13 -0.14"}}}, "+4": {"mean_from_its_crystal_eV": {"r²SCAN": -1.22, "r²SCAN+rVV10": -1.32, "PBEsol": -0.48}, "mean_from_the_free_atom_eV": {"r²SCAN": -4.44, "r²SCAN+rVV10": -4.78, "PBEsol": -5.03, "HSE06": -3.39, "DD-PBE0": -3.4}, "r²SCAN_lowest_sites": {"cell 1": {"from_its_crystal_eV": -1.85, "charge_correction_in_that_eV": 0.95, "film's_bonds_changed": {"broken": {"Sr–O": 45, "Ti–O": 15}, "made": {"Sr–O": 40, "Ti–O": 16}}, "neighbours_Å": "O 1.80, O 1.84, O 1.89, O 1.93, O 2.04, O 2.11", "guest's_Bader_charge_e": 1.96, "cell's_moment_μB": 3.0, "guest's_Hirshfeld_moment_μB": 2.64, "highest_filled_level": {"over_the_film's_valence_edge_eV": -0.56, "share_on_the_guest": 0.33}, "lowest_empty_level": {"over_the_film's_valence_edge_eV": 2.13, "share_on_the_guest": 0.53}, "atoms_within_3.6_Å_of_the_guest_xyz": "O -0.10 1.58 0.85; O -1.30 -0.61 1.16; O -1.13 0.38 -1.46; O 1.47 -0.48 1.15; O 0.17 -1.96 -0.56; O 1.50 0.29 -1.45; Ti 1.68 -1.65 -1.45; Ti -0.85 0.59 2.77; Sr -2.30 -1.89 -1.18; Sr -0.86 3.07 -0.96; Sr 2.12 1.77 2.10; Sr -0.31 -2.70 2.18; Ti 0.90 0.63 -3.41"}, "cell 2": {"from_its_crystal_eV": -0.58, "charge_correction_in_that_eV": 1.22, "film's_bonds_changed": {"broken": {"Sr–O": 5, "Ti–O": 4}, "made": {"Sr–O": 6, "Ti–O": 3}}, "neighbours_Å": "O 1.86, O 1.90, O 1.91, O 1.93, O 1.96, O 1.96", "guest's_Bader_charge_e": 1.96, "cell's_moment_μB": 3.0, "guest's_Hirshfeld_moment_μB": 2.73, "lowest_empty_level": {"over_the_film's_valence_edge_eV": 1.94, "share_on_the_guest": 0.48}, "atoms_within_3.6_Å_of_the_guest_xyz": "O 0.70 -1.18 -1.26; O 1.11 -0.82 1.30; O -0.47 0.90 -1.62; O 1.41 1.31 -0.15; O -1.44 -1.17 0.63; O -0.86 1.00 1.46; Ti -0.35 -1.08 2.52; Ti 0.73 -0.18 -2.93; Ti -2.74 0.18 1.48; Ti 1.20 2.37 -1.75; Sr 3.13 -0.41 -0.46; Sr -1.31 2.94 0.12; Sr 1.80 1.51 2.37; O -3.40 1.18 -0.01; Ti 0.79 -3.16 -1.54"}}}}, "charges_with_no_value": {"0": "In r²SCAN an electron lies in the film, away from the guest, in most or all of the cells.", "+1": "In r²SCAN an electron lies in the film, away from the guest, in most or all of the cells."}, "doubts": ["Some of these results are doubtful; see the notes after them."], "notes_on_the_results": {"doubts": ["At charge +4, the cells' sites rank quite differently in PBEsol than in r²SCAN, so the mean there is probably too high, and its levels unsure."]}, "run_times": ["the guest's starting places, by geometry alone, 2 runs: 6 to 9 s each on 4 vCPUs (AMD EPYC 9755).", "relaxations with a learned potential, and not DFT, 20 runs (106 atoms): 3 to 23 s each on one shared H100.", "relaxations at each charge, in r²SCAN at the searches' cutoff, in our DFT code, 2 runs (106 atoms): 228 to 230 s each on one H100.", "relaxations at each charge, in r²SCAN at the searches' cutoff, in our DFT code, 7 runs (106 atoms): 748 to 1,297 s each on 4 vCPUs (AMD EPYC 9755).", "relaxations of the film with the guest taken out, in r²SCAN at the searches' cutoff, in our DFT code, 4 runs (105 atoms): 250 to 545 s each on 4 vCPUs (AMD EPYC 9755).", "single points in r²SCAN, with the search for lower states, in our DFT code (105 atoms): 111 s on 8 vCPUs (AMD EPYC 9755).", "single points in r²SCAN, then r²SCAN+rVV10, then PBEsol, with the search for lower states, in our DFT code, 8 runs (105 to 106 atoms): 117 to 386 s each on 8 vCPUs (AMD EPYC, AMD EPYC 9755).", "single points in HSE06, then DD-PBE0, with the search for lower states, in our DFT code, 2 runs (105 atoms): 17 to 21 s each on one H200.", "single points in HSE06, then DD-PBE0, with the search for lower states, in our DFT code, 6 runs (106 atoms): 28 to 41 s each on one H100.", "the free atom in r²SCAN, in our DFT code (1 atoms): 28 s on 8 vCPUs (AMD EPYC).", "the free atom in r²SCAN+rVV10, in our DFT code (1 atoms): 37 s on 8 vCPUs (AMD EPYC).", "the free atom in PBEsol, in our DFT code (1 atoms): 21 s on 8 vCPUs (AMD EPYC).", "the free atom in HSE06, in our DFT code (1 atoms): 31 s on 8 vCPUs (AMD EPYC).", "the free atom in DD-PBE0, in our DFT code (1 atoms): 40 s on 8 vCPUs (AMD EPYC 9755).", "the guest's own crystal, relaxed in r²SCAN, in our DFT code (2 atoms): 22 s on 8 vCPUs (AMD EPYC).", "the guest's own crystal, relaxed in r²SCAN+rVV10, in our DFT code (2 atoms): 30 s on 8 vCPUs (AMD EPYC).", "the guest's own crystal, relaxed in PBEsol, in our DFT code (2 atoms): 14 s on 8 vCPUs (AMD EPYC)."]}